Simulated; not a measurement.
{"material": "K(110) on HfO₂(−111) (baddeleyite structure)", "family": "metal films on oxides and halides", "design": {"metal": "K(110)", "substrate": "HfO2(-111)"}, "interface": "K(110) on HfO₂(−111) (baddeleyite structure)", "metal_structure": "bcc", "model": "A clean film on a clean face, at 0 K. It is strained to a common cell with at least six of its atoms to a layer, and never to a smaller one or a multiple of that, even where the two lattices match, so it usually meets the face at many different sites. The work of adhesion is the work to part them, or twice the metal's surface energy if that is less. The contact angle follows from it by the Young–Dupré equation.", "method": "r²SCAN+rVV10 with PAW at 450 eV, in the DFT code. The learned potential PET-MAD searched for the face's reconstruction and the film's placing, and DFT relaxed the lowest that it found, with the ceramic's lower half held and the film's outer layers rigid. There is no dipole correction. Each material's crystal and surface energy, and an insulator's band edges, were calculated once beforehand, and aren't among this design's timed runs.", "check_against_measurements": {"summary": "The work of adhesion was compared with published wetting, mostly read at second hand (Harding 1970, Ogino 1973, Li 1992, Gladkikh 2015, and others). Nearly all is of liquid drops, whose works were divided by 0.78, the median ratio of the liquids' measured tensions to the calculated surface energies. On 46 pairs, changes were 0.73 J/m² off, against 0.84 for predicting none, but changes of substrate alone were no better than predicting none, and Fe, Co and Ni on silica came out about 1 J/m² too low. So the least change is supported only for a change of metal. A single contact angle, fitted to all pairs, does better, at 0.60. Pairs that reacted in the laboratory were left out, though some are allowed here, such as Ti on MgO. The angle was not scored, and the height and the barrier are unchecked. Three pairs that were found later, on Y₂O₃ and BaTiO₃, were missed by 0.4 to 0.6 J/m², and leave those figures nearly as they are. Only 16 of the listed crystals were compared, so the rest are unchecked, as are films of Sb, Bi and compounds.", "properties": {"work of adhesion": {"bar": "missed, with an error in a change of 0.73 J/m² where at most 0.45 was allowed, and 73% of signs right where 80% were needed", "least_change_taken_as_resolved": "0.8 J/m²"}}, "failed": {"a work of adhesion's change between two substrates": "an error in a change of 0.68 J/m², against a bar of 0.45 and 0.60 for predicting no change"}}, "known_limit": "The work to part is the strained film's, while the metal's surface energy is the unstrained one. The contact angle, the cap on the work of adhesion and any interface energy therefore mix the two, and may be biased where the strain changes the film's area by over 5%, as it does in this cell. The size of that bias wasn't calculated.", "warnings": ["To fit the cell, the film is strained by over 7% in one direction, far more than a thick film would hold. The work to part is that strained film's, while the metal's surface energy, which sets the contact angle and caps the work of adhesion, is the unstrained one.", "A barrier below about 1 eV may be no barrier at all, since r²SCAN's Fermi level stops near its own conduction edge, which lies up to 0.8 eV below HSE06's."], "caution": "Some of these results are doubtful; see the notes after them.", "work_of_adhesion_J_per_m2": 0.26, "work_to_part_J_per_m2": 0.49, "work_to_part_before_sides_relax_J_per_m2": 0.7, "work_to_part_by_PET_MAD_J_per_m2": 0.54, "given_back_as_sides_relax_J_per_m2": {"film": 0.06, "ceramic": 0.15}, "contact_angle_degrees": 0, "metal_surface_energy_J_per_m2": 0.13, "ceramic_surface_energy_mean_of_both_faces_J_per_m2": 1.49, "first_layer_above_highest_ceramic_atom_angstrom": 1.92, "first_layer_to_nearest_ceramic_atom": {"K–O": {"least_angstrom": 2.63, "mean_angstrom": 2.74, "film_atoms": 7, "film_atoms_near_the_least": 7, "near_means_within_angstrom": 0.35}, "K–Hf": {"least_angstrom": 3.5, "mean_angstrom": 3.64, "film_atoms": 7, "film_atoms_near_the_least": 7, "near_means_within_angstrom": 0.35}}, "in_the_top_angstrom_of_a_cell_of_the_bare_face": "4 O and 1 Hf", "area_angstrom2": 131.0, "film_principal_strains": [0.0169, -0.0743], "angle_as_laid_between_film_shortest_in_plane_bond_and_face_shortest_repeat_degrees": 25.7, "k_mesh": [4, 2, 1], "electron_barrier_with_HSE06_edges_eV": 0.68, "ceramic_HSE06_gap_on_its_mesh_eV": 5.71, "barrier_range_over_the_middle_atoms_eV": 1.06, "barrier_definition": "The bulk's HSE06 conduction edge, lined up on the electrostatic potential at the slab's middle atoms, less the slab's r²SCAN+rVV10 Fermi level. The range is the span of those atoms' line-ups. That span is between single sites of a thin, relaxed slab, and isn't the mean's error. In 173 test designs the innermost atoms alone moved the mean by at most about 0.25 eV.", "bulk_HSE06_and_r2SCAN_edges_seconds_on_16_CPUs": 60, "crystals": ["HfO₂ is indexed in P21/c, with a = 5.092 Å, b = 5.184 Å, c = 5.259 Å, β = 99.3°, as DFT relaxed it."], "structure_relaxed_by_PET_MAD": {"cell_angstrom": [[-3.48, 6.513, 0.0], [-16.626, -6.513, 0.0], [0.0, 0.0, 33.396]], "elements": ["O", "O", "O", "O", "O", "O", "O", "O", "O", "Hf", "Hf", "Hf", "O", "O", "O", "Hf", "Hf", "Hf", "Hf", "Hf", "Hf", "O", "O", "O", "Hf", "Hf", "Hf", "O", "O", "O", "O", "O", "O", "O", "O", "O", "O", "O", "O", "O", "O", "O", "O", "O", "O", "Hf", "Hf", "Hf", "O", "O", "O", "Hf", "Hf", "Hf", "Hf", "Hf", "Hf", "O", "O", "O", "Hf", "Hf", "Hf", "O", "O", "O", "O", "O", "O", "O", "O", "O", "O", "O", "O", "O", "O", "O", "O", "O", "O", "Hf", "Hf", "Hf", "O", "O", "O", "Hf", "Hf", "Hf", "Hf", "Hf", "Hf", "O", "O", "O", "Hf", "Hf", "Hf", "O", "O", "O", "O", "O", "O", "O", "O", "O", "K", "K", "K", "K", "K", "K", "K", "K", "K", "K", "K", "K", "K", "K", "K", "K", "K", "K", "K", "K", "K", "K", "K", "K", "K", "K", "K", "K"], "positions_angstrom": [[-11.702, 1.59, 5.5], [-4.999, 1.59, 5.5], [-14.924, -4.924, 5.5], [-8.753, 2.442, 5.941], [-2.051, 2.442, 5.941], [-11.975, -4.071, 5.941], [-6.738, -0.733, 6.031], [-3.516, 5.781, 6.031], [-13.44, -0.733, 6.031], [-6.756, 1.502, 6.378], [-16.68, -5.011, 6.378], [-13.458, 1.502, 6.378], [-6.609, 3.618, 6.38], [-16.533, -2.896, 6.38], [-9.831, -2.896, 6.38], [-8.599, 4.388, 6.647], [-18.523, -2.125, 6.647], [-11.821, -2.125, 6.647], [-5.298, 5.097, 6.925], [-15.222, -1.416, 6.925], [-8.52, -1.416, 6.925], [-3.756, -0.54, 6.684], [-17.16, -0.54, 6.684], [-10.458, -0.54, 6.684], [-10.348, 1.513, 6.936], [-3.646, 1.513, 6.936], [-13.57, -5.0, 6.936], [-10.55, 3.661, 7.434], [-3.848, 3.661, 7.434], [-13.772, -2.853, 7.434], [-8.352, 0.548, 7.64], [-1.65, 0.548, 7.64], [-15.055, 0.548, 7.64], [-12.287, 1.445, 7.983], [-5.585, 1.445, 7.983], [-15.509, -5.068, 7.983], [-8.364, 4.091, 8.615], [-18.288, -2.422, 8.615], [-11.586, -2.422, 8.615], [-5.583, 4.788, 8.985], [-15.507, -1.725, 8.985], [-8.805, -1.725, 8.985], [-10.072, 1.727, 9.221], [-3.37, 1.727, 9.221], [-13.294, -4.787, 9.221], [-6.836, -2.6, 9.527], [-3.614, 3.913, 9.527], [-13.538, -2.6, 9.527], [-6.632, -0.571, 9.63], [-3.41, 5.942, 9.63], [-13.334, -0.571, 9.63], [-8.576, 0.314, 9.787], [-1.874, 0.314, 9.787], [-15.278, 0.314, 9.787], [-12.046, 0.984, 9.957], [-5.344, 0.984, 9.957], [-15.268, -5.53, 9.957], [-7.278, 1.89, 10.169], [-17.205, -4.626, 10.171], [-13.982, 1.888, 10.178], [-7.096, 3.929, 10.201], [-17.021, -2.589, 10.202], [-10.321, -2.582, 10.201], [-3.81, -0.422, 10.59], [-17.215, -0.425, 10.584], [-10.517, -0.425, 10.588], [-11.8, 3.021, 10.793], [-5.1, 3.024, 10.802], [-15.023, -3.487, 10.805], [-9.037, 3.76, 11.169], [-2.339, 3.767, 11.177], [-12.259, -2.75, 11.175], [-1.626, -0.099, 11.842], [-15.022, -0.104, 11.83], [-8.343, -0.08, 11.841], [-12.224, 0.723, 12.182], [-5.541, 0.727, 12.185], [-15.462, -5.778, 12.181], [-6.83, 4.184, 12.369], [-16.758, -2.337, 12.368], [-10.046, -2.329, 12.371], [-3.564, -0.185, 12.8], [-16.975, -0.193, 12.77], [-10.287, -0.194, 12.8], [-10.138, 1.852, 13.183], [-3.438, 1.85, 13.134], [-13.357, -4.67, 13.125], [-12.074, 2.719, 12.803], [-5.389, 2.721, 12.816], [-15.304, -3.781, 12.826], [-8.776, 3.448, 13.093], [-2.078, 3.438, 13.105], [-11.988, -3.095, 13.098], [-7.315, -2.302, 13.457], [-4.092, 4.196, 13.511], [-14.002, -2.322, 13.514], [-3.916, 6.316, 13.395], [-13.847, -0.197, 13.396], [-7.146, -0.205, 13.388], [-7.167, 2.056, 13.8], [-17.08, -4.463, 13.812], [-13.828, 2.059, 13.788], [-5.132, -1.139, 13.911], [-18.534, -1.134, 13.904], [-11.84, -1.168, 13.904], [-2.199, -0.279, 14.379], [-15.61, -0.288, 14.334], [-8.909, -0.274, 14.367], [-12.328, 8.161, 16.296], [-12.649, 4.254, 16.133], [-17.218, 4.315, 16.59], [-17.366, -0.225, 16.355], [-21.176, 1.882, 16.619], [-21.505, -2.322, 16.323], [-8.195, 6.19, 16.494], [-6.494, 2.15, 20.278], [-10.379, 4.08, 20.236], [-14.306, 6.004, 20.26], [-14.612, 1.431, 19.72], [-18.583, 2.971, 20.521], [-18.936, -1.625, 20.234], [-22.747, 0.214, 20.517], [-12.28, 7.395, 24.147], [-12.667, 2.743, 24.147], [-16.533, 4.604, 24.147], [-16.92, -0.049, 24.147], [-20.786, 1.812, 24.147], [-21.173, -2.84, 24.147], [-8.414, 5.534, 24.147], [-6.674, 2.278, 27.896], [-10.54, 4.138, 27.896], [-14.407, 6.0, 27.896], [-14.793, 1.347, 27.896], [-18.66, 3.208, 27.896], [-19.046, -1.444, 27.896], [-22.913, 0.417, 27.896]]}, "structure_relaxed_by_DFT": {"cell_angstrom": [[-3.48, 6.513, 0.0], [-16.626, -6.513, 0.0], [0.0, 0.0, 33.396]], "elements": ["O", "O", "O", "O", "O", "O", "O", "O", "O", "Hf", "Hf", "Hf", "O", "O", "O", "Hf", "Hf", "Hf", "Hf", "Hf", "Hf", "O", "O", "O", "Hf", "Hf", "Hf", "O", "O", "O", "O", "O", "O", "O", "O", "O", "O", "O", "O", "O", "O", "O", "O", "O", "O", "Hf", "Hf", "Hf", "O", "O", "O", "Hf", "Hf", "Hf", "Hf", "Hf", "Hf", "O", "O", "O", "Hf", "Hf", "Hf", "O", "O", "O", "O", "O", "O", "O", "O", "O", "O", "O", "O", "O", "O", "O", "O", "O", "O", "Hf", "Hf", "Hf", "O", "O", "O", "Hf", "Hf", "Hf", "Hf", "Hf", "Hf", "O", "O", "O", "Hf", "Hf", "Hf", "O", "O", "O", "O", "O", "O", "O", "O", "O", "K", "K", "K", "K", "K", "K", "K", "K", "K", "K", "K", "K", "K", "K", "K", "K", "K", "K", "K", "K", "K", "K", "K", "K", "K", "K", "K", "K"], "positions_angstrom": [[-11.702, 1.59, 5.5], [-4.999, 1.59, 5.5], [-14.924, -4.924, 5.5], [-8.753, 2.442, 5.941], [-2.051, 2.442, 5.941], [-11.975, -4.071, 5.941], [-6.738, -0.733, 6.031], [-3.516, 5.781, 6.031], [-13.44, -0.733, 6.031], [-6.756, 1.502, 6.378], [-16.68, -5.011, 6.378], [-13.458, 1.502, 6.378], [-6.609, 3.618, 6.38], [-16.533, -2.896, 6.38], [-9.831, -2.896, 6.38], [-8.599, 4.388, 6.647], [-18.523, -2.125, 6.647], [-11.821, -2.125, 6.647], [-5.298, 5.097, 6.925], [-15.222, -1.416, 6.925], [-8.52, -1.416, 6.925], [-3.756, -0.54, 6.684], [-17.16, -0.54, 6.684], [-10.458, -0.54, 6.684], [-10.348, 1.513, 6.936], [-3.646, 1.513, 6.936], [-13.57, -5.0, 6.936], [-10.55, 3.661, 7.434], [-3.848, 3.661, 7.434], [-13.772, -2.853, 7.434], [-8.352, 0.548, 7.64], [-1.65, 0.548, 7.64], [-15.055, 0.548, 7.64], [-12.287, 1.445, 7.983], [-5.585, 1.445, 7.983], [-15.509, -5.068, 7.983], [-8.364, 4.091, 8.615], [-18.288, -2.422, 8.615], [-11.586, -2.422, 8.615], [-5.583, 4.788, 8.985], [-15.507, -1.725, 8.985], [-8.805, -1.725, 8.985], [-10.072, 1.727, 9.221], [-3.37, 1.727, 9.221], [-13.294, -4.787, 9.221], [-6.836, -2.6, 9.527], [-3.614, 3.913, 9.527], [-13.538, -2.6, 9.527], [-6.632, -0.571, 9.63], [-3.41, 5.942, 9.63], [-13.334, -0.571, 9.63], [-8.576, 0.314, 9.787], [-1.874, 0.314, 9.787], [-15.278, 0.314, 9.787], [-12.046, 0.984, 9.957], [-5.344, 0.984, 9.957], [-15.268, -5.53, 9.957], [-7.294, 1.886, 10.097], [-17.221, -4.629, 10.119], [-13.999, 1.892, 10.138], [-7.074, 3.914, 10.236], [-16.996, -2.606, 10.232], [-10.322, -2.581, 10.221], [-3.829, -0.432, 10.541], [-17.222, -0.424, 10.543], [-10.534, -0.427, 10.527], [-11.815, 3.014, 10.76], [-5.117, 3.006, 10.761], [-15.03, -3.508, 10.759], [-9.038, 3.736, 11.113], [-2.32, 3.809, 11.108], [-12.253, -2.702, 11.122], [-1.623, -0.2, 11.78], [-15.009, -0.21, 11.759], [-8.367, -0.112, 11.791], [-12.268, 0.716, 12.112], [-5.617, 0.693, 12.129], [-15.516, -5.802, 12.134], [-6.836, 4.146, 12.335], [-16.743, -2.379, 12.331], [-10.072, -2.363, 12.329], [-3.56, -0.213, 12.793], [-16.987, -0.232, 12.757], [-10.282, -0.217, 12.792], [-10.191, 1.823, 13.101], [-3.429, 1.823, 12.771], [-13.315, -4.695, 12.794], [-12.102, 2.695, 12.81], [-5.432, 2.648, 12.895], [-15.336, -3.853, 12.922], [-8.816, 3.417, 13.056], [-2.114, 3.382, 13.037], [-12.028, -3.13, 13.059], [-7.345, -2.305, 13.342], [-4.114, 4.152, 13.47], [-14.001, -2.351, 13.449], [-3.895, 6.273, 13.368], [-13.846, -0.218, 13.34], [-7.13, -0.216, 13.388], [-7.376, 2.017, 13.614], [-17.277, -4.501, 13.629], [-13.902, 2.026, 13.7], [-5.141, -1.188, 13.844], [-18.542, -1.187, 13.81], [-11.856, -1.165, 13.849], [-2.231, -0.286, 14.332], [-15.623, -0.298, 14.273], [-8.958, -0.34, 14.31], [-12.411, 8.001, 16.2], [-13.062, 4.223, 16.041], [-17.473, 4.481, 16.327], [-17.348, -0.078, 16.273], [-21.22, 1.806, 16.35], [-21.5, -2.306, 16.233], [-8.071, 6.157, 16.348], [-6.575, 2.24, 20.073], [-10.458, 4.162, 19.974], [-14.424, 6.023, 20.135], [-14.693, 1.42, 19.832], [-18.638, 3.086, 20.274], [-18.99, -1.567, 20.13], [-22.812, 0.336, 20.4], [-12.265, 7.395, 24.046], [-12.652, 2.743, 24.046], [-16.518, 4.604, 24.046], [-16.905, -0.048, 24.046], [-20.772, 1.813, 24.046], [-21.158, -2.84, 24.046], [-8.398, 5.534, 24.046], [-6.658, 2.278, 27.795], [-10.525, 4.139, 27.795], [-14.392, 6.0, 27.795], [-14.778, 1.347, 27.795], [-18.645, 3.208, 27.795], [-19.032, -1.444, 27.795], [-22.898, 0.417, 27.795]]}, "work_of_adhesion_is_capped": "The calculated work to part is larger than the metal's own work of cohesion, so the work of adhesion is the latter. The work to part is the interface's, and a margin of under about 0.1 J/m² doesn't settle which would break first.", "notes_on_the_results": {"warnings": ["The first layer's atoms have moved sideways against one another by 0.6 Å in rms, so that layer has turned or rearranged under the rest of the film, and the results are for that structure. In PET-MAD this placing takes 0.54 J/m² to part, against a median of 0.54 for all 16."]}, "run_times": ["search of a film's placings with PET-MAD (136 atoms): 158 s on 16 vCPUs (AMD EPYC).", "r²SCAN+rVV10 relaxation of a slab, 5 runs (28 to 136 atoms): 22 to 1,669 s each on 16 vCPUs (AMD EPYC, Intel Xeon).", "r²SCAN+rVV10 levels of a slab (136 atoms): 243 s on 16 vCPUs (AMD EPYC)."]}